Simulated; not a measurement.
{"formula": "C5H10N2O", "space_group": "Cc", "property": "band gap under pressure", "method": {"name": "r²SCAN+rVV10, from cells of slightly less and more volume with the shape and atoms relaxed, at 0 K", "program": "dft", "known_error": "In our tests of r²SCAN on nine mostly stiff crystals without moments, the gap's dE/d ln V was on average 1.0 eV from the measured one and its dE/dP 7 meV per GPa, though a soft crystal's error per GPa can be many times that."}, "notes": ["Its molecules, chains or layers are only weakly bound to one another, so the modulus, and any slope per GPa, is rough.", "The remaining notes are on the crystal's structure and ground state.", "In a crystal of molecules, the gap in r²SCAN+rVV10 was typically 35 to 45% narrower than by G₀W₀ in our tests."], "structure": {"cell": {"a": 13.059, "b": 10.871, "c": 4.5, "beta": 104.95}, "sites": [["C", "4a", 0, 0.1261, 0], ["C", "4a", 0.0085, 0.2872, 0.3022], ["C", "4a", 0.0498, 0.3767, 0.5534], ["C", "4a", 0.3113, 0.3346, 0.1589], ["C", "4a", 0.4077, 0.3084, 0.4102], ["H", "4a", 0.0258, 0.043, 0.9113], ["H", "4a", 0.0809, 0.3297, 0.7725], ["H", "4a", 0.1137, 0.433, 0.5083], ["H", "4a", 0.1347, 0.1555, 0.3798], ["H", "4a", 0.2445, 0.3601, 0.2518], ["H", "4a", 0.2466, 0.0236, 0.7505], ["H", "4a", 0.287, 0.2543, 0.0114], ["H", "4a", 0.3122, 0.117, 0.5886], ["H", "4a", 0.326, 0.4103, 0.0156], ["H", "4a", 0.486, 0.0622, 0.0752], ["O", "4a", 0.2445, 0.0678, 0.5572], ["N", "4a", 0.0629, 0.1878, 0.2474], ["N", "4a", 0.4146, 0.2076, 0.6004]], "relaxed_in": "r²SCAN+rVV10", "starting_structure": "a measured one from the Crystallography Open Database"}, "values": {"gap_slope_with_pressure_meV_per_GPa": -120, "gap_slope_with_log_volume_eV": 1.38, "least_direct_gap_slope_with_log_volume_eV": 1.2, "hydrostatic_bulk_modulus_GPa": 11.5}, "ground_state": {"method": "r²SCAN+rVV10", "program": "dft", "energy_above_hull_meV_per_atom": 93, "band_gap_eV": 4.66, "magnetic_order": "none"}, "notes_on_the_results": {"notes": ["With 2% less and more volume (steps of 0.02 in ln V), and the shape and atoms relaxed, the pressure changes by +0.24 and −0.21 GPa, which is a bulk modulus of 11.5 GPa. Each 1% of volume changes a by 0.35%, b by 0.25% and c by 0.48%, and the angles too.", "The r²SCAN+rVV10 gap changes by −30 meV when squeezed and by +25 meV when stretched, so dE/d ln V is 1.38 eV and dE/dP is −120.2 meV per GPa.", "The least direct gap changes by −25 meV when squeezed and by +23 meV when stretched, so its dE/d ln V is 1.20 eV and its dE/dP is −104.1 meV per GPa.", "The remaining notes are on the crystal's structure and ground state.", "Its volume ends 8% smaller than in the measured structure from which it began. The calculation leaves out thermal and zero-point expansion."]}, "run_times": {"this_property": ["r²SCAN+rVV10 relaxation in a fixed cell, 9 runs (36 atoms, 135 k-points): from 32 s (1 step) to 78 s (9 steps) on 16 vCPUs (Intel Xeon), summing to 7.8 min.", "r²SCAN+rVV10 single point with band energies, 3 runs (36 atoms, 36 k-points, bands at 61 k-points): 14 to 27 s each on 16 vCPUs (Intel Xeon), summing to 56 s.", "Together these used 2.3 vCPU-hours."]}}